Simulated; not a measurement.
{"material": "HfO2 with Ca on 3.12% of the cation sites and Ta on 6.25% of the cation sites, stress-free", "series": ["Fluorite oxides with 1 Ca on cation sites and 2 Ta on cation sites, in a cell of 32 formula units, stress-free: the host changes", "HfO2 with 1 X on cation sites and 2 Ta on cation sites, in a cell of 32 formula units, stress-free: the element X changes", "HfO2 with n Ca on cation sites and 2n Ta on cation sites, in a cell of 32 formula units, stress-free: the number n changes"], "method": "Plane-wave PAW DFT in our DFT code, with static nuclei, in a neutral periodic cell of 32 formula units, Hf29Ta2CaO64. Structures were searched with the learned potential PET-MAD, which also proposed the steps, and relaxed on r²SCAN+rVV10's forces at the k-point (¼, ¼, ¼). Values in r²SCAN, PBEsol and LDA are each relaxed again in that functional, on its own lattice, and HSE06's are single points on the r²SCAN+rVV10 structures. Energies, gaps and charges are taken on four k-points that include Γ, after a search for lower electronic states, which also tries spin in the main method, and in the others if the gap is narrow. A gap is between the last filled and the first empty level there, a defect's included. The smooth cutoff is centred at 570 eV, or 510 eV in HSE06. The cell's edges are free and its angles held, but for the monoclinic phase's own. The polar phase's long axis is a, its polar and spacer layers alternate along b, and its polar axis is c. Space groups are those of the pure oxides. Each phase was tested for a plateau by relaxing its atoms further, towards 0.001 eV/Å, and then its cell if they moved, and any fall of over 0.5 meV per formula unit was kept. The cations are in one fixed quasi-random arrangement. Coordinations are Hoppe's effective ones, with their weighted bond lengths. The search for the tetragonal phase leans against forms in which Hf and Zr lose their eighth bond, and of two searches for a sevenfold phase, one that keeps it whole is preferred to one that half collapses. Two cells' levels are lined up by the mean electrostatic potential at their O atoms. There is no vibrational, surface or interface energy.", "known_errors": ["The checks against measurements give mean differences, for r²SCAN+rVV10 unless another method is named. Our marks were set beforehand. A value's is in brackets, and changes between compositions or stresses have to be within 50% of their size, with 80% going the right way.", "The polar phase's lattice constants, against measured ones of HfO2 with Ce, Y or Zr and of ZrO2: 0.6% off on 16 values (mark 1%). This met our marks.", "The HSE06 gap, against a film of Hf0.5Zr0.5O2: 6% too high on 1 value (mark 10%). This met our marks.", "The tetragonal phase's energy over the monoclinic's at 0 K, against the heats of that change in hot HfO2 and ZrO2: 28% too high on 2 values (mark 30%); the change is 98% off. This missed our marks.", "Whether the dopants with which one lab found a high remanent polarisation (Y, La, Sr, Ba, Nd, Sm and Er) favour polar over monoclinic HfO2, at 6.25%, more than those with a low one (Al, Ga, In, Mg, Co and Ni): 42 of 42 pairs go the right way. This met our marks. The order within either group wasn't tested.", "Which way HfO2's phases move with more Y, Sr, Ba, Mg or Ce, against experiment: 5 of 6 go the right way. This met our marks. The wrong one is Mg's.", "Other dopants weren't checked, nor the effects of vacancies or strain.", "VASP's r²SCAN+rVV10 differs by 6% on 23 energies (of 36 meV per formula unit on average).", "In undoped crystals, on 33 energies (of 47 meV per formula unit on average), the differences from the RPA are 6% for r²SCAN+rVV10, 33% for r²SCAN, 13% for PBEsol, 35% for LDA and 50% for HSE06.", "A doped cell's stress-free phases are searched twice, the second time harder. So a lower form may remain.", "Another quasi-random arrangement of the dopants changed 84 energies between phases by 24% on average, and 28 meV per formula unit at most."], "doubts": ["Some of these results are doubtful; see the notes after them."], "energy_over_the_polar_phase_meV_per_formula_unit": {"monoclinic (P2₁/c)": {"r²SCAN+rVV10": -41.3, "r²SCAN": -58.2, "PBEsol": -57.8, "LDA": -46.8, "HSE06": -65.9, "methods_agree_on_the_sign": "yes"}, "antipolar orthorhombic (Pbca)": {"r²SCAN+rVV10": -19.7, "r²SCAN": -15.8, "PBEsol": -16.7, "LDA": -18.7, "HSE06": -13.3, "methods_agree_on_the_sign": "yes"}, "tetragonal (P4₂/nmc)": {"r²SCAN+rVV10": 55.2, "r²SCAN": 55.6, "PBEsol": 50.9, "LDA": 47.5, "HSE06": 50.6, "methods_agree_on_the_sign": "yes"}, "non-polar orthorhombic (Pbcn)": {"r²SCAN+rVV10": 61.9, "r²SCAN": 16.3, "PBEsol": 58.3, "LDA": 119.3, "HSE06": -8.4, "methods_agree_on_the_sign": "no"}}, "lowest_of_these": {"r²SCAN+rVV10": "monoclinic", "r²SCAN": "monoclinic", "PBEsol": "monoclinic", "LDA": "monoclinic", "HSE06": "monoclinic"}, "r²SCAN+rVV10_over_the_polar_phase_in_two_other_quasi_random_arrangements_searched_once_meV_per_formula_unit": [{"monoclinic": -42.3, "antipolar": -19.8, "tetragonal": 53.1, "Pbcn": 50.8}, {"monoclinic": -42.9, "antipolar": -17.7, "tetragonal": 54.6, "Pbcn": 52.6}], "changes": {"from": "HfO2, stress-free", "the monoclinic (P2₁/c) phase's energy over the polar phase's, in meV per formula unit": {"r²SCAN+rVV10": 2.9, "r²SCAN": 3.5, "PBEsol": 3.0, "LDA": 2.8, "HSE06": 3.4, "methods_agree_on_the_sign": "yes"}, "the antipolar orthorhombic (Pbca) phase's energy over the polar phase's, in meV per formula unit": {"r²SCAN+rVV10": 0.1, "r²SCAN": 0.2, "PBEsol": 0.0, "LDA": -0.1, "HSE06": 0.1, "methods_agree_on_the_sign": "too close to tell"}, "the tetragonal (P4₂/nmc) phase's energy over the polar phase's, in meV per formula unit": {"r²SCAN+rVV10": -26.1, "r²SCAN": -27.1, "PBEsol": -24.4, "LDA": -20.8, "HSE06": -26.6, "methods_agree_on_the_sign": "yes"}, "the non-polar orthorhombic (Pbcn) phase's energy over the polar phase's, in meV per formula unit": {"r²SCAN+rVV10": -4.0, "r²SCAN": -4.1, "PBEsol": -4.3, "LDA": -3.7, "HSE06": -4.3, "methods_agree_on_the_sign": "yes"}, "the polar phase's gap, in eV": {"r²SCAN+rVV10": -0.79, "r²SCAN": -0.78, "PBEsol": -0.69, "LDA": -0.69, "HSE06": -0.81, "methods_agree_on_the_sign": "yes"}, "the polar phase's last filled and first empty levels, in eV": {"HSE06": [0.08, -0.73]}}, "phases": {"polar orthorhombic (Pca2₁)": {"search": "PET-MAD relaxed 51 starts, of which 51 kept this phase, and r²SCAN+rVV10 refined 2.", "r²SCAN+rVV10": {"a_b_c_A": [5.233, 5.016, 5.046], "volume_per_cation_site_A3": 33.11, "by_element": {"Ta": {"coordination": 6.7, "bond_A": 2.048, "bader_charge_e": 3.04}, "Hf": {"coordination": 6.7, "bond_A": 2.13, "bader_charge_e": 2.73}, "Ca": {"coordination": 6.8, "bond_A": 2.292, "bader_charge_e": 1.58}, "O": {"coordination": 3.4, "bond_A": 2.125, "bader_charge_e": -1.36}}, "mean_anion_shifts_from_fluorite_A": {"tetragonal_along_a": 0.352, "polar_along_c": 0.287, "antipolar_along_c": 0.287}, "rms_shift_from_the_pure_phase_A": 0.07}, "r²SCAN": {"a_b_c_A": [5.25, 5.029, 5.062]}, "PBEsol": {"a_b_c_A": [5.23, 5.016, 5.044]}, "LDA": {"a_b_c_A": [5.183, 4.976, 4.999]}, "gap_eV": {"r²SCAN+rVV10": 4.19, "r²SCAN": 4.2, "PBEsol": 3.69, "LDA": 3.68, "HSE06": 5.33}}, "monoclinic (P2₁/c)": {"search": "PET-MAD relaxed 51 starts, of which 51 kept this phase, and r²SCAN+rVV10 refined 2.", "r²SCAN+rVV10": {"a_b_c_A": [5.257, 5.089, 5.185], "angles_deg": [90.0, 90.0, 99.2], "volume_per_cation_site_A3": 34.22, "by_element": {"Ta": {"coordination": 6.7, "bond_A": 2.046, "bader_charge_e": 3.04}, "Hf": {"coordination": 6.7, "bond_A": 2.125, "bader_charge_e": 2.72}, "Ca": {"coordination": 6.8, "bond_A": 2.282, "bader_charge_e": 1.57}, "O": {"coordination": 3.4, "bond_A": 2.122, "bader_charge_e": -1.35}}}, "r²SCAN": {"a_b_c_A": [5.293, 5.113, 5.182], "angles_deg": [90.0, 90.0, 99.4]}, "PBEsol": {"a_b_c_A": [5.272, 5.098, 5.175], "angles_deg": [90.0, 90.0, 99.6]}, "LDA": {"a_b_c_A": [5.212, 5.048, 5.142], "angles_deg": [90.0, 90.0, 99.6]}, "gap_eV": {"r²SCAN+rVV10": 4.15, "r²SCAN": 4.11, "PBEsol": 3.6, "LDA": 3.62, "HSE06": 5.27}, "last_filled_and_first_empty_levels'_shifts_from_the_polar_phase_eV": {"HSE06": [0.01, -0.06]}}, "antipolar orthorhombic (Pbca)": {"search": "PET-MAD relaxed 51 starts, of which 51 kept this phase, and r²SCAN+rVV10 refined 2.", "r²SCAN+rVV10": {"a_b_c_A": [5.219, 4.991, 5.05], "volume_per_cation_site_A3": 32.88, "by_element": {"Ta": {"coordination": 6.7, "bond_A": 2.049, "bader_charge_e": 3.04}, "Hf": {"coordination": 6.8, "bond_A": 2.133, "bader_charge_e": 2.73}, "Ca": {"coordination": 6.8, "bond_A": 2.294, "bader_charge_e": 1.58}, "O": {"coordination": 3.4, "bond_A": 2.126, "bader_charge_e": -1.36}}}, "r²SCAN": {"a_b_c_A": [5.229, 5.006, 5.065]}, "PBEsol": {"a_b_c_A": [5.217, 4.99, 5.048]}, "LDA": {"a_b_c_A": [5.176, 4.948, 5.003]}, "gap_eV": {"r²SCAN+rVV10": 4.23, "r²SCAN": 4.22, "PBEsol": 3.73, "LDA": 3.73, "HSE06": 5.38}, "last_filled_and_first_empty_levels'_shifts_from_the_polar_phase_eV": {"HSE06": [-0.07, -0.02]}}, "tetragonal (P4₂/nmc)": {"search": "PET-MAD relaxed 83 starts, of which 83 kept this phase, and r²SCAN+rVV10 refined 10.", "r²SCAN+rVV10": {"a_b_c_A": [5.132, 5.082, 5.077], "volume_per_cation_site_A3": 33.1, "by_element": {"Ta": {"coordination": 5.7, "bond_A": 1.981, "bader_charge_e": 3.03}, "Hf": {"coordination": 6.8, "bond_A": 2.138, "bader_charge_e": 2.74}, "Ca": {"coordination": 7.9, "bond_A": 2.358, "bader_charge_e": 1.59}, "O": {"coordination": 3.4, "bond_A": 2.131, "bader_charge_e": -1.36}}, "rms_shift_from_the_pure_phase_A": 0.33, "share_of_Hf_and_Zr_with_eight_bonds_of_those_that_vacancies_allow": 0.38}, "r²SCAN": {"a_b_c_A": [5.148, 5.093, 5.088]}, "PBEsol": {"a_b_c_A": [5.127, 5.08, 5.075]}, "LDA": {"a_b_c_A": [5.078, 5.037, 5.032]}, "gap_eV": {"r²SCAN+rVV10": 4.28, "r²SCAN": 4.29, "PBEsol": 3.76, "LDA": 3.74, "HSE06": 5.43}, "last_filled_and_first_empty_levels'_shifts_from_the_polar_phase_eV": {"HSE06": [-0.05, 0.05]}}, "non-polar orthorhombic (Pbcn)": {"search": "PET-MAD relaxed 51 starts, of which 51 kept this phase, and r²SCAN+rVV10 refined 2.", "r²SCAN+rVV10": {"a_b_c_A": [5.721, 4.899, 5.206], "volume_per_cation_site_A3": 36.48, "by_element": {"Ta": {"coordination": 5.7, "bond_A": 1.99, "bader_charge_e": 3.05}, "Hf": {"coordination": 5.8, "bond_A": 2.079, "bader_charge_e": 2.74}, "Ca": {"coordination": 5.9, "bond_A": 2.256, "bader_charge_e": 1.59}, "O": {"coordination": 2.9, "bond_A": 2.074, "bader_charge_e": -1.36}}}, "r²SCAN": {"a_b_c_A": [5.748, 4.903, 5.225]}, "PBEsol": {"a_b_c_A": [5.725, 4.902, 5.203]}, "LDA": {"a_b_c_A": [5.651, 4.879, 5.15]}, "gap_eV": {"r²SCAN+rVV10": 4.73, "r²SCAN": 4.72, "PBEsol": 4.22, "LDA": 4.25, "HSE06": 5.87}, "last_filled_and_first_empty_levels'_shifts_from_the_polar_phase_eV": {"HSE06": [-0.32, 0.21]}}}, "r²SCAN+rVV10_structure_of_the_polar_phase": {"cell_A": [[10.466, 0.0, 0.0], [0.0, 10.033, 0.0], [0.0, 0.0, 10.092]], "fractional_positions": {"Ta": "0.0175 0.0084 0.0008; 0.5163 0.5122 0.4973", "Hf": "0.0161 0.0098 0.5001; 0.9841 0.2424 0.2492; 0.9810 0.2433 0.7512; 0.0173 0.5088 0.0015; 0.0179 0.5102 0.4995; 0.9857 0.7385 0.2485; 0.9858 0.7397 0.7485; 0.2353 0.0100 0.2510; 0.2336 0.0075 0.7508; 0.2686 0.2433 0.0027; 0.2647 0.2425 0.5035; 0.2319 0.5071 0.7492; 0.2645 0.7377 0.0035; 0.2656 0.7406 0.4970; 0.5162 0.0072 0.9978; 0.5156 0.0107 0.4998; 0.4840 0.2391 0.2457; 0.4833 0.2422 0.7498; 0.5149 0.5099 0.0006; 0.4833 0.7421 0.2503; 0.4815 0.7415 0.7506; 0.7337 0.0070 0.2503; 0.7329 0.0082 0.7493; 0.7652 0.2418 0.9988; 0.7657 0.2411 0.4990; 0.7349 0.5070 0.2493; 0.7334 0.5102 0.7498; 0.7645 0.7409 0.0026; 0.7685 0.7428 0.4997", "Ca": "0.2368 0.5061 0.2522", "O": "0.1325 0.1400 0.1216; 0.1168 0.1474 0.3752; 0.1327 0.1464 0.6282; 0.1089 0.1379 0.8783; 0.0576 0.4037 0.1714; 0.1803 0.4097 0.4535; 0.0597 0.4145 0.6883; 0.1831 0.4086 0.9293; 0.1212 0.6556 0.1185; 0.1146 0.6528 0.3807; 0.1334 0.6465 0.6265; 0.1176 0.6458 0.8732; 0.0617 0.9161 0.1765; 0.1837 0.9136 0.4321; 0.0652 0.9116 0.6825; 0.1803 0.9140 0.9377; 0.3847 0.0942 0.1246; 0.3683 0.1111 0.3752; 0.3826 0.1034 0.6261; 0.3654 0.1064 0.8746; 0.3219 0.3237 0.1759; 0.4369 0.3494 0.4362; 0.3145 0.3358 0.6865; 0.4364 0.3394 0.9299; 0.3906 0.6157 0.1191; 0.3818 0.6068 0.3846; 0.3862 0.6007 0.6237; 0.3650 0.6038 0.8734; 0.3118 0.8371 0.1867; 0.4314 0.8448 0.4298; 0.3137 0.8372 0.6812; 0.4299 0.8415 0.9278; 0.6332 0.1432 0.1243; 0.6178 0.1466 0.3758; 0.6321 0.1459 0.6251; 0.6176 0.1447 0.8742; 0.5656 0.4117 0.1816; 0.6790 0.4154 0.4368; 0.5619 0.4145 0.6745; 0.6835 0.4110 0.9285; 0.6359 0.6444 0.1266; 0.6167 0.6420 0.3772; 0.6306 0.6438 0.6219; 0.6153 0.6456 0.8748; 0.5675 0.9086 0.1783; 0.6819 0.9095 0.4294; 0.5659 0.9101 0.6806; 0.6845 0.9090 0.9295; 0.8874 0.1016 0.1206; 0.8661 0.1041 0.3744; 0.8813 0.1065 0.6249; 0.8688 0.1000 0.8777; 0.8098 0.3328 0.1832; 0.9295 0.3419 0.4288; 0.8120 0.3388 0.6818; 0.9296 0.3397 0.9292; 0.8795 0.6012 0.1253; 0.8664 0.6067 0.3742; 0.8822 0.6055 0.6253; 0.8660 0.6114 0.8750; 0.8163 0.8384 0.1819; 0.9327 0.8423 0.4320; 0.8162 0.8389 0.6823; 0.9380 0.8478 0.9365"}}, "notes_on_the_results": {"doubts": ["The cell that is listed as tetragonal is so only on average. It has distorted with the cell's own period, and only 38% of the Hf and Zr that could have eight bonds keep them. An undistorted tetragonal phase would lie higher."]}, "run_times": ["one phase's search with PET-MAD, and its r²SCAN+rVV10 relaxations in our DFT code, 20 runs (96 atoms): 144 to 1,064 s each on 8 vCPUs (AMD EPYC, AMD EPYC 9755, Intel Xeon).", "tighter r²SCAN+rVV10 relaxations of the phases in our DFT code, 15 runs (96 atoms): 63 to 103 s each on 8 vCPUs (AMD EPYC 9755, Intel Xeon 6975P-C).", "r²SCAN+rVV10 single points in our DFT code, with a search for lower electronic states and Bader charges (96 atoms): 2,297 s on 8 vCPUs (AMD EPYC 9755).", "the phases, bands and saddle relaxed again in r²SCAN, in our DFT code, with steps from PET-MAD (96 atoms): 2,533 s on 8 vCPUs (AMD EPYC 9755).", "tighter r²SCAN relaxations of the phases in our DFT code (96 atoms): 399 s on 8 vCPUs (AMD EPYC 9755).", "r²SCAN single points in our DFT code, with a search for lower electronic states (96 atoms): 1,232 s on 8 vCPUs (AMD EPYC 9755).", "the phases, bands and saddle relaxed again in PBEsol, in our DFT code, with steps from PET-MAD (96 atoms): 1,775 s on 8 vCPUs (AMD EPYC 9755).", "tighter PBEsol relaxations of the phases in our DFT code (96 atoms): 269 s on 8 vCPUs (AMD EPYC 9755).", "PBEsol single points in our DFT code, with a search for lower electronic states (96 atoms): 292 s on 8 vCPUs (AMD EPYC 9755).", "the phases, bands and saddle relaxed again in LDA, in our DFT code, with steps from PET-MAD (96 atoms): 1,959 s on 8 vCPUs (AMD EPYC 9755).", "tighter LDA relaxations of the phases in our DFT code (96 atoms): 246 s on 8 vCPUs (AMD EPYC 9755).", "LDA single points in our DFT code, with a search for lower electronic states (96 atoms): 218 s on 8 vCPUs (AMD EPYC 9755).", "HSE06 single points in our DFT code, with a search for lower electronic states, 2 runs (96 atoms): 81 to 87 s each on one H100.", "r²SCAN+rVV10 single points in our DFT code, with a search for lower electronic states, 3 runs (96 atoms): 266 to 427 s each on 8 vCPUs (AMD EPYC 9755)."]}